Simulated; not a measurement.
{"material": "Ni₅Ga₃ on diamond(001)", "family": "contacts to diamond", "design": {"semiconductor": "diamond", "face": "(001)", "contact": "Ni5Ga3", "termination": null}, "name": "Ni₅Ga₃ on diamond(001)", "semiconductor": "diamond", "semiconductor_face": "(001)", "contact": "Ni5Ga3", "contact_structure": "relaxed from COD 1523251", "contact_space_group": "Cmmm", "spin": "none, so any magnetic order is left out", "terminating_element": null, "segregated_element": null, "method": "Periodic cells of alternating semiconductor and contact, each with two interfaces and its own orientation of the contact, which takes the strain. The learned potential PET-MAD chose each cell's endings and arrangement. Our DFT code then relaxed all but the semiconductor's middle in r²SCAN (PAW, 480 eV). A barrier joins r²SCAN's Fermi level to the bulk's HSE06 band edges through the electrostatic potential in that middle, with spin–orbit coupling in the valence edge. It and the interface energy are means of the cell's two interfaces. The interface energy is against the bulk semiconductor and the strained contact, whose strain energy is the learned potential's, at the chemical potentials given, which are in the middle of any range that is left free, and against the pure element for any added atoms. That with no reservoir has each cell at the potentials that favour it least, of those that the two crystals allow. A relaxation has settled once its forces are under 0.12 eV/Å and the next step promises under 0.03 eV, or once they are under 0.35 eV/Å and two steps have gained under 0.03 eV.", "check_against_measurements": {"summary": "This method failed its comparison with measurements on such contacts. Against published hole barriers of 38 contacts on bare or terminated diamond, it was 0.62 eV off (root mean square), and 0.31 eV too high on average. The difference between two contacts or terminations was 0.66 eV off, which ties with the 0.67 eV of predicting none. Compounds and interface energies are unchecked. That comparison came before terminated faces were made to keep their order, and a rerun of most of those cases was no better. The calculated gap is 5.30 eV, against a measured 5.47 (as quoted by Baumann and Nemanich, Journal of Applied Physics 83, 2072, 1998). So these values are this method's, and aren't known to be a real contact's.", "properties": {}}, "notes": ["with one cell, the barrier is that of the arrangement found, and another search could give a different one", "every interface is clean and at 0 K; the search lets the outer 3 to 4 Å of each crystal mix, which for a reactive metal can take up most or all of the contact, as that may be only 11 Å thick", "the search is short and can miss the lowest arrangement, and the barriers have no image lowering or band bending", "the k-mesh is shifted to leave out the zone's centre, so states at a band's very edge aren't sampled; a negative barrier means that the Fermi level lies in the band, and its size is rough", "VASP supplied the band edges' small steps from the k-mesh to the true extrema, and the spin–orbit shift"], "electron_barrier_eV": 4.41, "hole_barrier_eV": 0.89, "hse06_band_gap_eV": 5.3, "interface_energy_J_per_m2": 3.56, "interface_energy_with_no_reservoir_J_per_m2": 3.69, "values_are": "means over the cells", "cells_without_a_result": 0, "barrier_standard_error_eV": 0.14, "barrier_standard_error_is": "from the 0.14 eV by which such a contact's cells usually scatter", "chemical_potentials_against_the_elements_eV": {"C": 0.0, "Ni": -0.29, "Ga": -0.48}, "cells": [{"contact_face": "(001)", "contact_strains_percent": [6.5, -4.3], "area_angstrom2": 25.4, "formula": "C84Ga13Ni23", "electron_barrier_eV": 4.41, "hole_barrier_eV": 0.89, "interface_energy_J_per_m2": 3.56, "k_mesh": [6, 6, 1], "largest_force_eV_per_angstrom": 0.302, "relaxation_settled": true, "thickest_mixed_layer_angstrom": 0.0, "contact_atoms": 36, "contact_atoms_over_3.6_angstrom_from_the_semiconductors": 24, "structure_from_the_learned_potential": {"lattice_angstrom": [[5.035, 0.0, 0.0], [0.0, 5.035, 0.0], [1.251, -1.26, 35.554]], "species": ["Ni", "Ni", "Ga", "Ga", "Ni", "Ga", "Ni", "Ni", "C", "C", "C", "C", "C", "C", "C", "C", "C", "C", "C", "C", "C", "C", "C", "C", "C", "C", "C", "C", "C", "C", "C", "C", "C", "C", "C", "C", "C", "C", "C", "C", "C", "C", "C", "C", "C", "C", "C", "C", "C", "C", "C", "C", "C", "C", "C", "C", "C", "C", "C", "C", "C", "C", "C", "C", "C", "C", "C", "C", "C", "C", "C", "C", "C", "C", "C", "C", "C", "C", "C", "C", "C", "C", "C", "C", "C", "C", "C", "C", "C", "C", "C", "C", "Ni", "Ni", "Ga", "Ni", "Ga", "Ga", "Ni", "Ni", "Ni", "Ni", "Ni", "Ga", "Ga", "Ni", "Ga", "Ni", "Ni", "Ni", "Ni", "Ga", "Ga", "Ni", "Ga", "Ni", "Ni", "Ni", "Ni", "Ga"], "cartesian_positions_angstrom": [[3.653, 4.922, -12.305], [1.391, 2.618, -12.304], [1.126, 0.159, -12.286], [3.919, 2.35, -12.286], [5.041, 3.773, -10.564], [2.524, 3.77, -10.411], [5.039, 1.254, -10.378], [2.521, 1.252, -10.348], [1.22, 1.259, -8.908], [3.824, 1.248, -8.911], [4.162, 3.78, -8.822], [0.86, 3.769, -8.818], [1.209, 0.002, -8.035], [3.828, 2.505, -8.039], [3.831, 0.011, -8.032], [1.213, 2.504, -8.033], [2.52, 5.012, -7.173], [2.519, 2.527, -7.17], [5.039, 0.035, -7.069], [5.036, 2.484, -7.076], [2.516, 1.25, -6.267], [2.518, 3.771, -6.258], [5.026, 3.773, -6.213], [0.003, 1.262, -6.194], [3.765, 3.784, -5.338], [1.261, 3.778, -5.35], [1.268, 1.255, -5.339], [3.768, 1.26, -5.341], [3.77, 5.042, -4.449], [1.265, 2.517, -4.453], [3.769, 2.52, -4.45], [1.268, 5.034, -4.449], [2.518, 2.518, -3.561], [2.518, 0.0, -3.561], [0.0, 2.518, -3.561], [0.0, 0.0, -3.561], [2.518, 3.777, -2.67], [2.518, 1.259, -2.67], [0.0, 3.777, -2.67], [0.0, 1.259, -2.67], [3.777, 1.259, -1.78], [3.777, 3.777, -1.78], [1.259, 1.259, -1.78], [1.259, 3.777, -1.78], [3.777, 2.518, -0.89], [3.777, 5.036, -0.89], [1.259, 2.518, -0.89], [1.259, 5.036, -0.89], [0.0, 0.0, 0.0], [0.0, 2.518, 0.0], [2.518, 0.0, 0.0], [2.518, 2.518, 0.0], [0.0, 1.259, 0.89], [0.0, 3.777, 0.89], [2.518, 1.259, 0.89], [2.518, 3.777, 0.89], [1.259, 3.777, 1.78], [1.259, 1.259, 1.78], [3.777, 3.777, 1.78], [3.777, 1.259, 1.78], [1.259, 0.0, 2.67], [1.259, 2.518, 2.67], [3.777, 0.0, 2.67], [3.777, 2.518, 2.67], [2.518, 2.518, 3.561], [2.518, 0.0, 3.561], [5.036, 2.518, 3.561], [5.036, 0.0, 3.561], [5.029, 3.769, 4.451], [2.512, 1.263, 4.448], [5.035, 1.266, 4.448], [2.516, 3.772, 4.451], [1.255, 3.769, 5.336], [1.256, 1.267, 5.335], [3.774, 1.267, 5.334], [3.773, 3.77, 5.347], [1.252, 5.036, 6.187], [3.772, 5.04, 6.213], [3.766, 2.514, 6.256], [1.243, 2.517, 6.259], [0.029, 5.038, 7.064], [2.478, 5.038, 7.066], [5.008, 2.518, 7.165], [2.52, 2.515, 7.156], [5.042, 1.208, 8.03], [5.032, 3.832, 8.025], [2.495, 1.213, 8.028], [2.492, 3.824, 8.022], [3.762, 4.165, 8.804], [3.766, 0.88, 8.807], [1.258, 1.214, 8.904], [1.241, 3.82, 8.899], [1.25, 2.516, 10.341], [1.25, 5.032, 10.372], [3.767, 2.519, 10.396], [3.768, 5.036, 10.548], [0.155, 1.12, 12.274], [2.349, 3.913, 12.275], [4.923, 3.647, 12.29], [2.615, 1.386, 12.292], [3.77, 5.033, 14.109], [1.252, 2.514, 14.115], [1.251, 5.031, 14.114], [3.771, 2.515, 14.118], [0.14, 1.108, 15.943], [2.617, 1.361, 15.942], [2.368, 3.922, 15.943], [4.925, 3.666, 15.942], [3.771, 5.031, 17.771], [1.253, 2.512, 17.77], [1.252, 5.029, 17.771], [3.772, 2.514, 17.772], [0.144, 1.109, 19.599], [2.619, 1.358, 19.601], [2.366, 3.917, 19.599], [4.925, 3.666, 19.601], [3.772, 5.029, 21.426], [1.255, 2.51, 21.432], [1.253, 5.027, 21.428], [3.773, 2.512, 21.424]]}, "structure_relaxed_in_r2scan": {"lattice_angstrom": [[5.035, 0.0, 0.0], [0.0, 5.035, 0.0], [1.236, -1.272, 35.647]], "species": ["Ni", "Ni", "Ga", "Ga", "Ni", "Ga", "Ni", "Ni", "C", "C", "C", "C", "C", "C", "C", "C", "C", "C", "C", "C", "C", "C", "C", "C", "C", "C", "C", "C", "C", "C", "C", "C", "C", "C", "C", "C", "C", "C", "C", "C", "C", "C", "C", "C", "C", "C", "C", "C", "C", "C", "C", "C", "C", "C", "C", "C", "C", "C", "C", "C", "C", "C", "C", "C", "C", "C", "C", "C", "C", "C", "C", "C", "C", "C", "C", "C", "C", "C", "C", "C", "C", "C", "C", "C", "C", "C", "C", "C", "C", "C", "C", "C", "Ni", "Ni", "Ga", "Ni", "Ga", "Ga", "Ni", "Ni", "Ni", "Ni", "Ni", "Ga", "Ga", "Ni", "Ga", "Ni", "Ni", "Ni", "Ni", "Ga", "Ga", "Ni", "Ga", "Ni", "Ni", "Ni", "Ni", "Ga"], "cartesian_positions_angstrom": [[3.68, 4.928, -12.349], [1.387, 2.633, -12.348], [1.132, 0.19, -12.301], [3.932, 2.337, -12.301], [5.056, 3.779, -10.61], [2.538, 3.781, -10.419], [5.042, 1.258, -10.4], [2.523, 1.261, -10.385], [1.236, 1.27, -8.916], [3.812, 1.251, -8.917], [4.195, 3.768, -8.809], [0.833, 3.776, -8.812], [1.21, 0.019, -8.049], [3.823, 2.492, -8.035], [3.828, 0.014, -8.04], [1.212, 2.506, -8.038], [2.514, 5.014, -7.178], [2.518, 2.541, -7.171], [5.041, 0.036, -7.072], [5.034, 2.478, -7.071], [2.521, 1.258, -6.27], [2.521, 3.779, -6.262], [5.035, 3.774, -6.22], [0.003, 1.259, -6.186], [3.774, 3.77, -5.348], [1.266, 3.778, -5.348], [1.27, 1.262, -5.333], [3.77, 1.256, -5.334], [3.769, 5.026, -4.45], [1.266, 2.522, -4.451], [3.77, 2.517, -4.45], [1.266, 5.036, -4.45], [2.518, 2.518, -3.561], [2.518, 0.0, -3.561], [0.0, 2.518, -3.561], [0.0, 0.0, -3.561], [2.518, 3.777, -2.67], [2.518, 1.259, -2.67], [0.0, 3.777, -2.67], [0.0, 1.259, -2.67], [3.777, 1.259, -1.78], [3.777, 3.777, -1.78], [1.259, 1.259, -1.78], [1.259, 3.777, -1.78], [3.777, 2.518, -0.89], [3.777, 5.036, -0.89], [1.259, 2.518, -0.89], [1.259, 5.036, -0.89], [0.0, 0.0, 0.0], [0.0, 2.518, 0.0], [2.518, 0.0, 0.0], [2.518, 2.518, 0.0], [0.0, 1.259, 0.89], [0.0, 3.777, 0.89], [2.518, 1.259, 0.89], [2.518, 3.777, 0.89], [1.259, 3.777, 1.78], [1.259, 1.259, 1.78], [3.777, 3.777, 1.78], [3.777, 1.259, 1.78], [1.259, 0.0, 2.67], [1.259, 2.518, 2.67], [3.777, 0.0, 2.67], [3.777, 2.518, 2.67], [2.518, 2.518, 3.561], [2.518, 0.0, 3.561], [5.036, 2.518, 3.561], [5.036, 0.0, 3.561], [5.043, 3.769, 4.45], [2.522, 1.268, 4.449], [5.036, 1.267, 4.449], [2.517, 3.768, 4.45], [1.262, 3.763, 5.342], [1.26, 1.264, 5.333], [3.779, 1.262, 5.345], [3.78, 3.77, 5.338], [1.26, 5.034, 6.183], [3.776, 5.032, 6.214], [3.773, 2.518, 6.255], [1.255, 2.51, 6.268], [0.041, 5.034, 7.062], [2.478, 5.033, 7.063], [5.011, 2.516, 7.169], [2.535, 2.52, 7.169], [5.048, 1.207, 8.027], [5.04, 3.824, 8.03], [2.497, 1.209, 8.028], [2.492, 3.826, 8.031], [3.768, 4.196, 8.802], [3.772, 0.836, 8.801], [1.259, 1.226, 8.901], [1.244, 3.799, 8.901], [1.252, 2.512, 10.37], [1.252, 5.03, 10.385], [3.769, 2.508, 10.404], [3.769, 5.026, 10.598], [0.177, 1.111, 12.284], [2.325, 3.909, 12.284], [4.917, 3.656, 12.331], [2.62, 1.362, 12.332], [3.768, 5.027, 14.149], [1.251, 2.51, 14.146], [1.25, 5.027, 14.152], [3.768, 2.51, 14.142], [0.14, 1.093, 15.976], [2.614, 1.367, 15.983], [2.361, 3.926, 15.976], [4.923, 3.652, 15.984], [3.769, 5.027, 17.808], [1.251, 2.51, 17.817], [1.251, 5.027, 17.813], [3.768, 2.51, 17.813], [0.15, 1.102, 19.651], [2.626, 1.356, 19.643], [2.352, 3.917, 19.651], [4.91, 3.663, 19.643], [3.768, 5.027, 21.482], [1.251, 2.51, 21.478], [1.251, 5.028, 21.476], [3.769, 2.509, 21.486]]}}], "notes_on_the_results": {"notes": ["the search could add or remove atoms at the chemical potentials given, as if from a reservoir, and the interface energy includes what that gained; had the two crystals been their only source, with pure elements left over, the same cells would give 3.69 J/m², or less if those elements reacted in turn"]}, "run_times": ["structure search with the learned potential PET-MAD, 2 runs (120 to 172 atoms): 895 to 1,218 s each on 16 vCPUs (AMD EPYC).", "r²SCAN relaxation in our DFT code (120 atoms): 178 s on 16 vCPUs (AMD EPYC).", "r²SCAN single point in our DFT code (120 atoms): 391 s on 16 vCPUs (AMD EPYC)."]}